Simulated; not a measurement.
{"formula": "WN", "space_group": "Cm", "property": "plasma frequency and Fermi velocity", "method": {"name": "r²SCAN", "program": "The DFT code and BoltzTraP2 26.3.1", "known_error": "In our tests on 28 metals, its plasma frequencies missed the measured ones by 13% in the median and were mostly too high, most of all in the magnets Fe and FeSn, at 1.7 and 2.6 times the measured."}, "notes": ["BoltzTraP2 interpolated the bands from 4016 irreducible k-points. The sums over the Fermi surface are at 300 K, without spin–orbit coupling. The plasma frequency is Drude's, unscreened. All electrons are taken to have one mean free path λ, which isn't calculated. Correlations that make electrons heavier are left out."], "values": {"plasma_frequency_eV": 2.35, "rms_fermi_velocity_1e5_m_per_s": 4.7, "resistivity_times_mean_free_path_1e-16_ohm_m2": 43.2, "lowest_plasma_frequency_eV": 1.73, "highest_plasma_frequency_eV": 3.05, "resistivity_times_mean_free_path_along_best_axis_1e-16_ohm_m2": 25.6, "resistivity_times_mean_free_path_along_worst_axis_1e-16_ohm_m2": 74.9}, "structure": {"cell": {"a": 7.153, "b": 2.914, "c": 4.268, "beta": 101.79}, "sites": [["W", "2a", 0, 0, 0], ["W", "2a", 0.3475, 0, 0.4525], ["N", "2a", 0.0587, 0, 0.5245], ["N", "2a", 0.7272, 0, 0.1075]], "relaxed_in": "r²SCAN", "starting_structure": "a calculated one from the Open Quantum Materials Database"}, "ground_state": {"method": "r²SCAN", "program": "dft", "energy_above_hull_meV_per_atom": 31, "magnetic_order": "none"}, "notes_on_the_results": {"notes": ["The plasma frequency is 3.05 eV along b, 2.06 at 2° from the normal to the ab plane and 1.73 at 2° from a, with a root mean square of 2.35.", "The resistivity times λ is 25.6 × 10⁻¹⁶ Ω m² along b, 59.0 at 2° from c and 74.9 at 2° from the normal to the bc plane, with a harmonic mean of 43.2.", "The remaining notes are on the crystal's structure and ground state.", "The crystal lies 31 meV per atom above another structure of this formula, one from OQMD in space group Pm-3m."]}, "run_times": {"this_property": ["r²SCAN single point with band energies, 3 runs (4 atoms, 1,215 k-points): from 13 s (bands at 320 k-points) to 18 s (bands at 518 k-points) on 4 vCPUs (AMD EPYC), summing to 45 s.", "r²SCAN single point with band energies, 3 runs (4 atoms, 1,215 k-points): from 6 s (bands at 1,307 k-points) to 12 s (bands at 2,008 k-points) on 16 vCPUs (AMD EPYC), summing to 28 s.", "BoltzTraP2, band interpolation and Boltzmann transport, 2 runs (4 atoms, 3 bands): 5 s (518 irreducible k-points) and 8 s (1,307 irreducible k-points) on 4 vCPUs (Intel Xeon).", "BoltzTraP2, band interpolation and Boltzmann transport (4 atoms, 3 bands, 4,016 irreducible k-points): 34 s on 32 vCPUs (AMD EPYC).", "Together these used 29 vCPU-minutes."]}}